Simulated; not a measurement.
{"formula": "SnNb2O6", "space_group": "C2/c", "property": "relaxed structure and ground state", "method": {"name": "LAK", "program": "VASP 6.6.1", "in_general": "The crystal is relaxed with density functional theory in VASP, a plane-wave PAW code, using LAK, a meta-GGA functional, with spin. DFT starts from a learned potential's guess (PET-MAD or PET-OMat) where that lies near the starting structure, and from the starting structure too where the guess goes far. A few collinear magnetic orders are tried wherever a moment survives, and the relaxation keeps the starting symmetry unless such an order lowers it. All this is at 0 K, for perfectly ordered crystals, without zero-point energy, spin–orbit coupling, a Hubbard U or long-range dispersion forces. VASP gives the energies, forces and stresses, and our own optimiser moves the atoms and the cell, with the stress corrected for the finite cutoff."}, "caution": "Some of these results are doubtful; see the notes after them.", "values": {"volume_Å3_per_atom": 13.44, "density_g_per_cm3": 5.5, "formation_energy_eV_per_atom": -2.664, "band_gap_eV": 2.12, "least_direct_gap_eV": 2.24, "magnetic_order": "none"}, "structure": {"cell": {"a": 17.274, "b": 4.933, "c": 5.678, "beta": 91.64}, "sites": [["Sn", "4e", 0, 0.2261, 0.25], ["Nb", "8f", 0.17, 0.2404, 0.6818], ["O", "8f", 0.0735, 0.0821, 0.5955], ["O", "8f", 0.1435, 0.4601, 0.9248], ["O", "8f", 0.2192, 0.0577, 0.3519]], "relaxed_in": "LAK", "starting_structure": "a measured one from the Crystallography Open Database", "before_relaxation": {"space_group": "C2/c", "cell": {"a": 17.093, "b": 4.877, "c": 5.558, "beta": 90.85}, "sites": [["Sn", "4e", 0, 0.2405, 0.25], ["Nb", "8f", 0.1699, 0.2419, 0.6723], ["O", "8f", 0.0731, 0.0799, 0.5987], ["O", "8f", 0.1426, 0.4581, 0.9308], ["O", "8f", 0.2192, 0.0632, 0.3527]]}}, "measured": ["Measured at an unlisted temperature: a = 17.093 Å, b = 4.877 Å, c = 5.558 Å and β = 90.85° (Ercit and Černý, The Canadian Mineralogist 26, 899, 1988; COD 9004194). The relaxed volume is 4.4% larger. In the measured cell, the relaxed fractional coordinates put every atom within 0.07 Å of its measured place."], "notes_on_the_results": {"notes": ["Relaxed SnNb₂O₆: space group C2/c, 18 atoms in the primitive cell, 13.44 Å³ per atom, 5.50 g/cm³", "Neighbours: Sn has 4 O (2 at 2.18 and 2 at 2.41 Å) [SnO₄, all to one side, with angles of 77, 80, 92 and 146°]. Nb has 6 O at 1.82 to 2.27 Å [NbO₆ octahedron, uneven bonds, angles 76 to 102°]. O1 has 1 Nb at 1.89 Å and 2 Sn at 2.18 and 2.41 Å. O2 has 2 Nb at 1.82 and 2.12 Å (152° apart). O3 has 3 Nb (1 at 1.94, 1 at 2.17 and 1 at 2.27 Å). The shortest Nb–Nb distance is 3.50 Å, Sn–Sn 3.61 Å and Sn–Nb 3.76 Å.", "Formation energy: −2.664 eV per atom, from grey Sn (space group Fd-3m), bcc Nb (space group Im-3m) and O₂ molecules.", "Magnetism: no moments survive from a start with parallel spins.", "Band gap (LAK): 2.12 eV, indirect, from the zone-boundary point k = (1, 0, 0) to a point near k = (0.99, 0.28, −0.19). The least direct gap is 2.24 eV, at a point near k = (1, 0.19, −0.08). Here k is in the reciprocal axes of the conventional cell.", "With the PAW file Sn_sv_GW, LAK's forces can be rough on this run's grid, so the atoms' positions and the cell may be slightly off, and with them the gap and its edges' k-points."], "on_the_method": {"caveats": ["With the PAW file Sn_sv_GW, LAK's forces can be rough on this run's grid, so the atoms' positions and the cell may be slightly off, and with them the gap and its edges' k-points."]}}, "run_times": {"this_calculation": ["VASP, LAK single point (18 atoms, 25 k-points, spin-polarised, light settings): 6.6 min on 4 vCPUs (AMD EPYC).", "VASP, LAK single point (18 atoms, 100 k-points): 3.5 min on 16 vCPUs (AMD EPYC).", "The learned potential PET-OMat, finite-difference Hessian to precondition DFT's relaxation, 2 runs (18 atoms): 9 to 14 s each on 4 vCPUs.", "VASP, LAK relaxation, 2 runs (18 atoms): 5.1 min (25 k-points, 5 steps) and 11 min (100 k-points, 3 steps) on 16 vCPUs (AMD EPYC).", "VASP, LAK single point with band energies (18 atoms, 36 k-points, bands at 154 k-points): 12 min on 16 vCPUs (AMD EPYC).", "Together these used 8.9 vCPU-hours."]}}